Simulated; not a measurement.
{"material": "amorphous Nb₀.₈Al₀.₂O₂.₃ on GaN", "family": "amorphous insulators on GaN and silicon carbide", "design": {"channel": "GaN", "host": "Nb", "guest": "Al", "share": 0.2, "nitrogen": 0}, "what": "one periodic stack of amorphous Nb₀.₈Al₀.₂O₂.₃ and GaN(0001), with two interfaces", "formula": "Al6Ga120Nb24H18N120O78", "method": "Quenched from the melt with the learned potential PET-MAD, and partly relaxed in r²SCAN with the channel's inner planes held. The barriers use this stack's line-up, HSE06 edges for the channel, and dielectric-dependent PBE0 edges for the vibrating glass. The channel is two mirrored halves, whose backs are capped with hydrogen and face each other across a gap.", "check_against_measurements": {"summary": "Barriers for holes were compared with 18 photoemission values from three groups, mostly of simple oxides on GaN. A change of insulator within one group's values was 0.63 eV off, against 1.03 eV for predicting no change, but among the metal oxides alone it was hardly better than predicting no change. Barriers for electrons failed the same check (1.6 eV off, no better than no change), and oxynitrides, the interface's own dipole and the other properties are unchecked.", "properties": {"barrier for holes": {"bar": "missed, with an error in a change of 0.63 eV, where 0.5 was allowed and predicting no change gives 1.03", "least_change_taken_as_resolved": "0.65 eV"}}, "failed": {"barrier for electrons": "an error in a change of 1.63 eV, against a bar of 0.50 and 1.60 for predicting no change"}}, "known_limit": "Against 12 measured cases on GaN and SiC, ten of this method's conduction edges were within about 0.8 eV, as often high as low. MgO's was about 3 eV too low, and that of an oxide of Al and Ti 1.5 eV too high. So a change in the barrier for electrons between insulators was no better than predicting none.", "caveats": ["By our own rule, a cell is partly crystallised if its cations' strongest Bragg peak is over half a perfect crystal's. Glassy ones have 0.15 to 0.4 of it, and some lie between.", "The hybrid's gaps of these glasses can miss those of real films by about 2 eV either way. Silica's is 9.9 eV against a measured 8.9 (Afanas'ev and Stesmans, 2000), and MgO's barriers on GaN are 2.3 eV for holes and 0.1 for electrons, against a measured 1.2 and 2.8 (Supardan and colleagues, 2019)."], "quench_ps": 14.1, "partly_crystallised": false, "strongest_bragg_peak_of_the_cations": 0.231, "barriers_ev": {"electrons": 1.484, "holes": 0.853}, "r2scan_gap_at_one_k_point_ev": 1.499, "largest_force_left_ev_angstrom": 0.114, "structure_from_learned_potential": {"lattice_angstrom": [[9.567, 5.524, 0.0], [-9.567, 5.524, 0.0], [0.0, 0.0, 47.24]], "sites_fractional": [["Ga", 0.0011, 0.4956, 0.595], ["Ga", 0.1713, 0.8371, 0.5926], ["Ga", 0.0031, 0.0035, 0.5929], ["Ga", 0.1668, 0.3348, 0.5923], ["Ga", 0.333, 0.6651, 0.5872], ["Ga", 0.3337, 0.1681, 0.5953], ["Ga", 0.4974, 0.4941, 0.596], ["Ga", 0.6689, 0.8322, 0.5875], ["Ga", 0.5085, 0.012, 0.5961], ["Ga", 0.6718, 0.3363, 0.5916], ["Ga", 0.8392, 0.6674, 0.595], ["Ga", 0.8397, 0.1702, 0.5933], ["N", 0.1675, 0.6672, 0.5805], ["N", 0.3395, 0.0039, 0.5811], ["N", 0.1683, 0.1683, 0.5798], ["N", 0.3381, 0.5023, 0.5793], ["N", 0.5014, 0.8369, 0.5821], ["N", 0.5009, 0.333, 0.5803], ["N", 0.6666, 0.6626, 0.5822], ["N", 0.8338, 0.9983, 0.5796], ["N", 0.6731, 0.1679, 0.5792], ["N", 0.8408, 0.5054, 0.5802], ["N", 0.0023, 0.8347, 0.5796], ["N", 0.0034, 0.3356, 0.5784], ["Ga", 0.1642, 0.666, 0.5384], ["Ga", 0.3346, 0.0016, 0.5395], ["Ga", 0.1674, 0.1668, 0.5388], ["Ga", 0.3339, 0.4984, 0.538], ["Ga", 0.5002, 0.8357, 0.538], ["Ga", 0.4995, 0.3326, 0.5392], ["Ga", 0.6667, 0.6636, 0.539], ["Ga", 0.8355, 0.002, 0.538], ["Ga", 0.6679, 0.1669, 0.5387], ["Ga", 0.8349, 0.5009, 0.5391], ["Ga", 0.9998, 0.8333, 0.5389], ["Ga", 0.0004, 0.334, 0.5383], ["N", 0.0, 0.5, 0.5254], ["N", 0.1667, 0.8333, 0.5254], ["N", 0.0, 0.0, 0.5254], ["N", 0.1667, 0.3333, 0.5254], ["N", 0.3333, 0.6667, 0.5254], ["N", 0.3333, 0.1667, 0.5254], ["N", 0.5, 0.5, 0.5254], ["N", 0.6667, 0.8333, 0.5254], ["N", 0.5, 0.0, 0.5254], ["N", 0.6667, 0.3333, 0.5254], ["N", 0.8333, 0.6667, 0.5254], ["N", 0.8333, 0.1667, 0.5254], ["Ga", 0.0, 0.5, 0.484], ["Ga", 0.1667, 0.8333, 0.484], ["Ga", 0.0, 0.0, 0.484], ["Ga", 0.1667, 0.3333, 0.484], ["Ga", 0.3333, 0.6667, 0.484], ["Ga", 0.3333, 0.1667, 0.484], ["Ga", 0.5, 0.5, 0.484], ["Ga", 0.6667, 0.8333, 0.484], ["Ga", 0.5, 0.0, 0.484], ["Ga", 0.6667, 0.3333, 0.484], ["Ga", 0.8333, 0.6667, 0.484], ["Ga", 0.8333, 0.1667, 0.484], ["N", 0.1667, 0.6667, 0.4704], ["N", 0.3333, 1.0, 0.4704], ["N", 0.1667, 0.1667, 0.4704], ["N", 0.3333, 0.5, 0.4704], ["N", 0.5, 0.8333, 0.4704], ["N", 0.5, 0.3333, 0.4704], ["N", 0.6667, 0.6667, 0.4704], ["N", 0.8333, 1.0, 0.4704], ["N", 0.6667, 0.1667, 0.4704], ["N", 0.8333, 0.5, 0.4704], ["N", 0.0, 0.8333, 0.4704], ["N", 1.0, 0.3333, 0.4704], ["Ga", 0.1667, 0.6667, 0.429], ["Ga", 0.3333, 1.0, 0.429], ["Ga", 0.1667, 0.1667, 0.429], ["Ga", 0.3333, 0.5, 0.429], ["Ga", 0.5, 0.8333, 0.429], ["Ga", 0.5, 0.3333, 0.429], ["Ga", 0.6667, 0.6667, 0.429], ["Ga", 0.8333, 1.0, 0.429], ["Ga", 0.6667, 0.1667, 0.429], ["Ga", 0.8333, 0.5, 0.429], ["Ga", 0.0, 0.8333, 0.429], ["Ga", 1.0, 0.3333, 0.429], ["N", 0.0, 0.5, 0.4155], ["N", 0.1667, 0.8333, 0.4155], ["N", 0.0, 0.0, 0.4155], ["N", 0.1667, 0.3333, 0.4155], ["N", 0.3333, 0.6667, 0.4155], ["N", 0.3333, 0.1667, 0.4155], ["N", 0.5, 0.5, 0.4155], ["N", 0.6667, 0.8333, 0.4155], ["N", 0.5, 0.0, 0.4155], ["N", 0.6667, 0.3333, 0.4155], ["N", 0.8333, 0.6667, 0.4155], ["N", 0.8333, 0.1667, 0.4155], ["Ga", 0.0, 0.5, 0.374], ["Ga", 0.1667, 0.8333, 0.374], ["Ga", 0.0, 0.0, 0.374], ["Ga", 0.1667, 0.3333, 0.374], ["Ga", 0.3333, 0.6667, 0.374], ["Ga", 0.3333, 0.1667, 0.374], ["Ga", 0.5, 0.5, 0.374], ["Ga", 0.6667, 0.8333, 0.374], ["Ga", 0.5, 0.0, 0.374], ["Ga", 0.6667, 0.3333, 0.374], ["Ga", 0.8333, 0.6667, 0.374], ["Ga", 0.8333, 0.1667, 0.374], ["N", 0.1667, 0.6667, 0.3605], ["N", 0.3333, 1.0, 0.3605], ["N", 0.1667, 0.1667, 0.3605], ["N", 0.3333, 0.5, 0.3605], ["N", 0.5, 0.8333, 0.3605], ["N", 0.5, 0.3333, 0.3605], ["N", 0.6667, 0.6667, 0.3605], ["N", 0.8333, 1.0, 0.3605], ["N", 0.6667, 0.1667, 0.3605], ["N", 0.8333, 0.5, 0.3605], ["N", 0.0, 0.8333, 0.3605], ["N", 1.0, 0.3333, 0.3605], ["H", 0.3333, 1.0, 0.3389], ["H", 0.1667, 0.1667, 0.3389], ["H", 0.3333, 0.5, 0.3389], ["H", 0.5, 0.8333, 0.3389], ["H", 0.6667, 0.6667, 0.3389], ["H", 0.6667, 0.1667, 0.3389], ["H", 0.8333, 0.5, 0.3389], ["H", 0.0, 0.8333, 0.3389], ["H", 1.0, 0.3333, 0.3389], ["Ga", 0.998, 0.4998, 0.0], ["Ga", 0.1663, 0.833, 0.998], ["Ga", 0.9963, 0.0011, 0.9981], ["Ga", 0.1636, 0.3317, 0.0006], ["Ga", 0.3317, 0.6661, 0.9994], ["Ga", 0.3348, 0.1672, 1.0], ["Ga", 0.501, 0.5036, 0.0008], ["Ga", 0.6684, 0.8317, 0.9993], ["Ga", 0.4981, 0.9967, 0.0002], ["Ga", 0.6666, 0.3281, 0.0017], ["Ga", 0.8278, 0.6611, 0.0026], ["Ga", 0.8292, 0.161, 0.9991], ["N", 0.1655, 0.6652, 0.0133], ["N", 0.3331, 0.0006, 0.0136], ["N", 0.1662, 0.1655, 0.0127], ["N", 0.3308, 0.4994, 0.0138], ["N", 0.4999, 0.83, 0.0129], ["N", 0.5017, 0.3359, 0.0133], ["N", 0.6645, 0.6675, 0.0152], ["N", 0.8313, 0.9976, 0.014], ["N", 0.6636, 0.1606, 0.0145], ["N", 0.832, 0.496, 0.0152], ["N", 0.9983, 0.833, 0.0118], ["N", 0.9954, 0.3302, 0.0127], ["Ga", 0.1667, 0.6667, 0.0545], ["Ga", 0.3335, 0.0, 0.0546], ["Ga", 0.1665, 0.1662, 0.0544], ["Ga", 0.3331, 0.5004, 0.0549], ["Ga", 0.5004, 0.8328, 0.0545], ["Ga", 0.5004, 0.3339, 0.0548], ["Ga", 0.6661, 0.6672, 0.0556], ["Ga", 0.8331, 0.9995, 0.0547], ["Ga", 0.6665, 0.1653, 0.0551], ["Ga", 0.8334, 0.4992, 0.0556], ["Ga", 0.0007, 0.8342, 0.054], ["Ga", 0.9988, 0.3327, 0.0544], ["N", 0.0, 0.5, 0.0685], ["N", 0.1667, 0.8333, 0.0685], ["N", 0.0, 0.0, 0.0685], ["N", 0.1667, 0.3333, 0.0685], ["N", 0.3333, 0.6667, 0.0685], ["N", 0.3333, 0.1667, 0.0685], ["N", 0.5, 0.5, 0.0685], ["N", 0.6667, 0.8333, 0.0685], ["N", 0.5, 0.0, 0.0685], ["N", 0.6667, 0.3333, 0.0685], ["N", 0.8333, 0.6667, 0.0685], ["N", 0.8333, 0.1667, 0.0685], ["Ga", 0.0, 0.5, 0.11], ["Ga", 0.1667, 0.8333, 0.11], ["Ga", 0.0, 0.0, 0.11], ["Ga", 0.1667, 0.3333, 0.11], ["Ga", 0.3333, 0.6667, 0.11], ["Ga", 0.3333, 0.1667, 0.11], ["Ga", 0.5, 0.5, 0.11], ["Ga", 0.6667, 0.8333, 0.11], ["Ga", 0.5, 0.0, 0.11], ["Ga", 0.6667, 0.3333, 0.11], ["Ga", 0.8333, 0.6667, 0.11], ["Ga", 0.8333, 0.1667, 0.11], ["N", 0.1667, 0.6667, 0.1235], ["N", 0.3333, 1.0, 0.1235], ["N", 0.1667, 0.1667, 0.1235], ["N", 0.3333, 0.5, 0.1235], ["N", 0.5, 0.8333, 0.1235], ["N", 0.5, 0.3333, 0.1235], ["N", 0.6667, 0.6667, 0.1235], ["N", 0.8333, 1.0, 0.1235], ["N", 0.6667, 0.1667, 0.1235], ["N", 0.8333, 0.5, 0.1235], ["N", 0.0, 0.8333, 0.1235], ["N", 1.0, 0.3333, 0.1235], ["Ga", 0.1667, 0.6667, 0.1649], ["Ga", 0.3333, 1.0, 0.1649], ["Ga", 0.1667, 0.1667, 0.1649], ["Ga", 0.3333, 0.5, 0.1649], ["Ga", 0.5, 0.8333, 0.1649], ["Ga", 0.5, 0.3333, 0.1649], ["Ga", 0.6667, 0.6667, 0.1649], ["Ga", 0.8333, 1.0, 0.1649], ["Ga", 0.6667, 0.1667, 0.1649], ["Ga", 0.8333, 0.5, 0.1649], ["Ga", 0.0, 0.8333, 0.1649], ["Ga", 1.0, 0.3333, 0.1649], ["N", 0.0, 0.5, 0.1785], ["N", 0.1667, 0.8333, 0.1785], ["N", 0.0, 0.0, 0.1785], ["N", 0.1667, 0.3333, 0.1785], ["N", 0.3333, 0.6667, 0.1785], ["N", 0.3333, 0.1667, 0.1785], ["N", 0.5, 0.5, 0.1785], ["N", 0.6667, 0.8333, 0.1785], ["N", 0.5, 0.0, 0.1785], ["N", 0.6667, 0.3333, 0.1785], ["N", 0.8333, 0.6667, 0.1785], ["N", 0.8333, 0.1667, 0.1785], ["Ga", 0.0, 0.5, 0.2199], ["Ga", 0.1667, 0.8333, 0.2199], ["Ga", 0.0, 0.0, 0.2199], ["Ga", 0.1667, 0.3333, 0.2199], ["Ga", 0.3333, 0.6667, 0.2199], ["Ga", 0.3333, 0.1667, 0.2199], ["Ga", 0.5, 0.5, 0.2199], ["Ga", 0.6667, 0.8333, 0.2199], ["Ga", 0.5, 0.0, 0.2199], ["Ga", 0.6667, 0.3333, 0.2199], ["Ga", 0.8333, 0.6667, 0.2199], ["Ga", 0.8333, 0.1667, 0.2199], ["N", 0.1667, 0.6667, 0.2335], ["N", 0.3333, 1.0, 0.2335], ["N", 0.1667, 0.1667, 0.2335], ["N", 0.3333, 0.5, 0.2335], ["N", 0.5, 0.8333, 0.2335], ["N", 0.5, 0.3333, 0.2335], ["N", 0.6667, 0.6667, 0.2335], ["N", 0.8333, 1.0, 0.2335], ["N", 0.6667, 0.1667, 0.2335], ["N", 0.8333, 0.5, 0.2335], ["N", 0.0, 0.8333, 0.2335], ["N", 1.0, 0.3333, 0.2335], ["H", 0.3333, 1.0, 0.2551], ["H", 0.1667, 0.1667, 0.2551], ["H", 0.3333, 0.5, 0.2551], ["H", 0.5, 0.8333, 0.2551], ["H", 0.6667, 0.6667, 0.2551], ["H", 0.6667, 0.1667, 0.2551], ["H", 0.8333, 0.5, 0.2551], ["H", 0.0, 0.8333, 0.2551], ["H", 1.0, 0.3333, 0.2551], ["O", 0.7053, 0.556, 0.8207], ["Nb", 0.0219, 0.2, 0.8662], ["Nb", 0.8437, 0.0038, 0.932], ["O", 0.9672, 0.5089, 0.9616], ["O", 0.0851, 0.018, 0.7418], ["O", 0.3625, 0.0204, 0.7958], ["O", 0.3017, 0.6014, 0.7224], ["O", 0.6752, 0.3092, 0.8529], ["Nb", 0.5021, 0.2053, 0.7127], ["O", 0.8051, 0.8303, 0.9139], ["O", 0.0776, 0.87, 0.7965], ["O", 0.1973, 0.8423, 0.9609], ["O", 0.6945, 0.338, 0.629], ["O", 0.937, 0.7824, 0.8408], ["Nb", 0.4425, 0.2562, 0.9269], ["Nb", 0.8761, 0.7098, 0.8797], ["O", 0.9441, 0.312, 0.8668], ["Nb", 0.6385, 0.2062, 0.6582], ["O", 0.4693, 0.4378, 0.8567], ["O", 0.3685, 0.073, 0.7413], ["O", 0.8194, 0.263, 0.6714], ["Nb", 0.7353, 0.402, 0.7608], ["O", 0.0585, 0.8579, 0.8926], ["O", 0.1738, 0.6054, 0.7702], ["Nb", 0.0439, 0.4524, 0.7898], ["O", 0.6281, 0.1839, 0.7468], ["O", 0.4906, 0.5434, 0.9625], ["O", 0.3473, 0.3715, 0.9153], ["O", 0.9964, 0.5681, 0.8137], ["O", 0.049, 0.8773, 0.6875], ["Al", 0.2711, 0.7182, 0.7418], ["O", 0.635, 0.3253, 0.7927], ["Nb", 0.0054, 0.3231, 0.6557], ["O", 0.3023, 0.129, 0.8985], ["O", 0.1652, 0.8353, 0.6315], ["O", 0.8314, 0.6257, 0.918], ["O", 0.1455, 0.1302, 0.8409], ["Al", 0.6439, 0.1152, 0.9412], ["O", 0.0799, 0.4457, 0.6896], ["O", 0.3245, 0.8614, 0.9091], ["O", 0.547, 0.2989, 0.6753], ["O", 0.1557, 0.3799, 0.8025], ["Nb", 0.223, 0.0373, 0.8163], ["Nb", 0.3178, 0.4995, 0.9402], ["O", 0.4062, 0.2431, 0.8238], ["Nb", 0.0205, 0.845, 0.6491], ["O", 0.6033, 0.4376, 0.9278], ["Nb", 0.6776, 0.6605, 0.9366], ["Nb", 0.9244, 0.6871, 0.8074], ["O", 0.2182, 0.1849, 0.7897], ["O", 0.7004, 0.0266, 0.9168], ["O", 0.7602, 0.5961, 0.9667], ["O", 0.2149, 0.3734, 0.8579], ["Nb", 0.4977, 0.0323, 0.7699], ["O", 0.5488, 0.0472, 0.6335], ["Nb", 0.811, 0.0703, 0.8063], ["Al", 0.8236, 0.3746, 0.8728], ["O", 0.5372, 0.1613, 0.9194], ["Nb", 0.1859, 0.9692, 0.7191], ["O", 0.4969, 0.9776, 0.9607], ["Nb", 0.6044, 0.6572, 0.8312], ["Al", 0.0935, 0.1538, 0.7629], ["O", 0.896, 0.561, 0.8698], ["Nb", 0.3938, 0.5243, 0.8806], ["O", 0.8616, 0.6906, 0.6339], ["O", 0.6821, 0.2951, 0.9631], ["O", 0.176, 0.3702, 0.962], ["O", 0.7945, 0.126, 0.9612], ["O", 0.2628, 0.9531, 0.8485], ["O", 0.9073, 0.3971, 0.7598], ["O", 0.8322, 0.5991, 0.7716], ["O", 0.3063, 0.1288, 0.6959], ["O", 0.6234, 0.3935, 0.7298], ["O", 0.985, 0.1206, 0.9019], ["Nb", 0.2116, 0.4187, 0.7097], ["O", 0.7047, 0.6877, 0.8669], ["O", 0.1375, 0.2993, 0.741], ["O", 0.2552, 0.5364, 0.9056], ["O", 0.0081, 0.9865, 0.6315], ["O", 0.1251, 0.2555, 0.6753], ["O", 0.0263, 0.4711, 0.6321], ["O", 0.3694, 0.4219, 0.6912], ["O", 0.6974, 0.8201, 0.8127], ["Nb", 0.2999, 0.3421, 0.8225], ["O", 0.5563, 0.094, 0.6944], ["O", 0.9243, 0.0707, 0.778], ["O", 0.5237, 0.63, 0.9118], ["O", 0.878, 0.062, 0.8437], ["O", 0.4298, 0.8625, 0.7532], ["O", 0.6981, 0.8186, 0.9602], ["O", 0.1878, 0.8041, 0.727], ["O", 0.9003, 0.1751, 0.6289], ["O", 0.1907, 0.3574, 0.6304], ["O", 0.8178, 0.3647, 0.9105], ["Al", 0.5957, 0.359, 0.8285], ["O", 0.4597, 0.468, 0.6337], ["O", 0.3603, 0.1979, 0.9615], ["Nb", 0.8074, 0.4611, 0.9409], ["Nb", 0.3171, 0.322, 0.6555], ["O", 0.6268, 0.0218, 0.7949], ["O", 0.9766, 0.029, 0.9606], ["O", 0.4414, 0.5102, 0.8074], ["O", 0.8799, 0.2575, 0.8066], ["Al", 0.3362, 0.8365, 0.946], ["Nb", 0.2484, 0.9497, 0.8884], ["O", 0.4572, 0.6684, 0.8544], ["O", 0.3165, 0.1774, 0.6338], ["O", 0.3336, 0.6783, 0.9587]]}, "structure_after_r2scan": {"lattice_angstrom": [[9.567, 5.524, 0.0], [-9.567, 5.524, 0.0], [0.0, 0.0, 47.24]], "sites_fractional": [["Ga", 0.0001, 0.4949, 0.5956], ["Ga", 0.1713, 0.8354, 0.5929], ["Ga", 0.003, 0.0016, 0.5946], ["Ga", 0.1659, 0.3348, 0.5924], ["Ga", 0.3325, 0.6632, 0.5878], ["Ga", 0.3339, 0.1676, 0.5951], ["Ga", 0.498, 0.4946, 0.5956], ["Ga", 0.6694, 0.8326, 0.5881], ["Ga", 0.5082, 0.0091, 0.596], ["Ga", 0.6714, 0.3335, 0.5926], ["Ga", 0.8382, 0.6654, 0.5946], ["Ga", 0.8391, 0.1691, 0.594], ["N", 0.167, 0.6653, 0.5805], ["N", 0.3391, 0.003, 0.5812], ["N", 0.1672, 0.1673, 0.5803], ["N", 0.338, 0.5012, 0.5791], ["N", 0.501, 0.8346, 0.5816], ["N", 0.5018, 0.3326, 0.5805], ["N", 0.6668, 0.663, 0.5818], ["N", 0.8353, 0.998, 0.5801], ["N", 0.6727, 0.1661, 0.5793], ["N", 0.8392, 0.5026, 0.5803], ["N", 0.0026, 0.8341, 0.5799], ["N", 0.0025, 0.3351, 0.5787], ["Ga", 0.1641, 0.6658, 0.5386], ["Ga", 0.3345, 0.0014, 0.5396], ["Ga", 0.1668, 0.1664, 0.5393], ["Ga", 0.3338, 0.4984, 0.5381], ["Ga", 0.5001, 0.8354, 0.5382], ["Ga", 0.4999, 0.3326, 0.5394], ["Ga", 0.6667, 0.6639, 0.539], ["Ga", 0.8359, 0.0021, 0.5385], ["Ga", 0.6679, 0.1669, 0.5389], ["Ga", 0.8346, 0.5003, 0.5393], ["Ga", 1.0, 0.8336, 0.5392], ["Ga", 0.0001, 0.3339, 0.5386], ["N", 0.0, 0.5, 0.5254], ["N", 0.1667, 0.8333, 0.5254], ["N", 0.0, 0.0, 0.5254], ["N", 0.1667, 0.3333, 0.5254], ["N", 0.3333, 0.6667, 0.5254], ["N", 0.3333, 0.1667, 0.5254], ["N", 0.5, 0.5, 0.5254], ["N", 0.6667, 0.8333, 0.5254], ["N", 0.5, 0.0, 0.5254], ["N", 0.6667, 0.3333, 0.5254], ["N", 0.8333, 0.6667, 0.5254], ["N", 0.8333, 0.1667, 0.5254], ["Ga", 0.0, 0.5, 0.484], ["Ga", 0.1667, 0.8333, 0.484], ["Ga", 0.0, 0.0, 0.484], ["Ga", 0.1667, 0.3333, 0.484], ["Ga", 0.3333, 0.6667, 0.484], ["Ga", 0.3333, 0.1667, 0.484], ["Ga", 0.5, 0.5, 0.484], ["Ga", 0.6667, 0.8333, 0.484], ["Ga", 0.5, 0.0, 0.484], ["Ga", 0.6667, 0.3333, 0.484], ["Ga", 0.8333, 0.6667, 0.484], ["Ga", 0.8333, 0.1667, 0.484], ["N", 0.1667, 0.6667, 0.4704], ["N", 0.3333, 1.0, 0.4704], ["N", 0.1667, 0.1667, 0.4704], ["N", 0.3333, 0.5, 0.4704], ["N", 0.5, 0.8333, 0.4704], ["N", 0.5, 0.3333, 0.4704], ["N", 0.6667, 0.6667, 0.4704], ["N", 0.8333, 1.0, 0.4704], ["N", 0.6667, 0.1667, 0.4704], ["N", 0.8333, 0.5, 0.4704], ["N", 0.0, 0.8333, 0.4704], ["N", 1.0, 0.3333, 0.4704], ["Ga", 0.1667, 0.6667, 0.429], ["Ga", 0.3333, 1.0, 0.429], ["Ga", 0.1667, 0.1667, 0.429], ["Ga", 0.3333, 0.5, 0.429], ["Ga", 0.5, 0.8333, 0.429], ["Ga", 0.5, 0.3333, 0.429], ["Ga", 0.6667, 0.6667, 0.429], ["Ga", 0.8333, 1.0, 0.429], ["Ga", 0.6667, 0.1667, 0.429], ["Ga", 0.8333, 0.5, 0.429], ["Ga", 0.0, 0.8333, 0.429], ["Ga", 1.0, 0.3333, 0.429], ["N", 0.0, 0.5, 0.4155], ["N", 0.1667, 0.8333, 0.4155], ["N", 0.0, 0.0, 0.4155], ["N", 0.1667, 0.3333, 0.4155], ["N", 0.3333, 0.6667, 0.4155], ["N", 0.3333, 0.1667, 0.4155], ["N", 0.5, 0.5, 0.4155], ["N", 0.6667, 0.8333, 0.4155], ["N", 0.5, 0.0, 0.4155], ["N", 0.6667, 0.3333, 0.4155], ["N", 0.8333, 0.6667, 0.4155], ["N", 0.8333, 0.1667, 0.4155], ["Ga", 0.0, 0.5, 0.374], ["Ga", 0.1667, 0.8333, 0.374], ["Ga", 0.0, 0.0, 0.374], ["Ga", 0.1667, 0.3333, 0.374], ["Ga", 0.3333, 0.6667, 0.374], ["Ga", 0.3333, 0.1667, 0.374], ["Ga", 0.5, 0.5, 0.374], ["Ga", 0.6667, 0.8333, 0.374], ["Ga", 0.5, 0.0, 0.374], ["Ga", 0.6667, 0.3333, 0.374], ["Ga", 0.8333, 0.6667, 0.374], ["Ga", 0.8333, 0.1667, 0.374], ["N", 0.1667, 0.6667, 0.3605], ["N", 0.3333, 1.0, 0.3605], ["N", 0.1667, 0.1667, 0.3605], ["N", 0.3333, 0.5, 0.3605], ["N", 0.5, 0.8333, 0.3605], ["N", 0.5, 0.3333, 0.3605], ["N", 0.6667, 0.6667, 0.3605], ["N", 0.8333, 1.0, 0.3605], ["N", 0.6667, 0.1667, 0.3605], ["N", 0.8333, 0.5, 0.3605], ["N", 0.0, 0.8333, 0.3605], ["N", 1.0, 0.3333, 0.3605], ["H", 0.3333, 1.0, 0.3389], ["H", 0.1667, 0.1667, 0.3389], ["H", 0.3333, 0.5, 0.3389], ["H", 0.5, 0.8333, 0.3389], ["H", 0.6667, 0.6667, 0.3389], ["H", 0.6667, 0.1667, 0.3389], ["H", 0.8333, 0.5, 0.3389], ["H", 0.0, 0.8333, 0.3389], ["H", 1.0, 0.3333, 0.3389], ["Ga", 0.9968, 0.5016, 0.0001], ["Ga", 0.1648, 0.8349, 0.9986], ["Ga", 0.9952, 0.003, 0.9981], ["Ga", 0.1628, 0.3338, 0.0013], ["Ga", 0.331, 0.6687, 0.0001], ["Ga", 0.334, 0.1689, 0.0002], ["Ga", 0.4997, 0.5051, 0.0013], ["Ga", 0.6675, 0.8327, 0.9997], ["Ga", 0.4972, 0.9986, 0.0005], ["Ga", 0.6658, 0.3298, 0.002], ["Ga", 0.8269, 0.6627, 0.0026], ["Ga", 0.8276, 0.162, 0.9995], ["N", 0.1641, 0.6666, 0.0135], ["N", 0.3325, 0.0026, 0.0137], ["N", 0.1653, 0.167, 0.0128], ["N", 0.3302, 0.5017, 0.0142], ["N", 0.4997, 0.8322, 0.0131], ["N", 0.5008, 0.3373, 0.0134], ["N", 0.6637, 0.6686, 0.0154], ["N", 0.8305, 0.999, 0.0142], ["N", 0.6628, 0.1624, 0.0146], ["N", 0.8309, 0.4978, 0.0152], ["N", 0.9969, 0.8348, 0.012], ["N", 0.9942, 0.3319, 0.0129], ["Ga", 0.1664, 0.6667, 0.0546], ["Ga", 0.3334, 0.0003, 0.0547], ["Ga", 0.1662, 0.1662, 0.0545], ["Ga", 0.333, 0.5008, 0.0551], ["Ga", 0.5005, 0.8331, 0.0546], ["Ga", 0.5002, 0.334, 0.0549], ["Ga", 0.6661, 0.6674, 0.0557], ["Ga", 0.8329, 0.9997, 0.0547], ["Ga", 0.6663, 0.1655, 0.0552], ["Ga", 0.8333, 0.4996, 0.0556], ["Ga", 0.0003, 0.8344, 0.054], ["Ga", 0.9985, 0.333, 0.0545], ["N", 0.0, 0.5, 0.0685], ["N", 0.1667, 0.8333, 0.0685], ["N", 0.0, 0.0, 0.0685], ["N", 0.1667, 0.3333, 0.0685], ["N", 0.3333, 0.6667, 0.0685], ["N", 0.3333, 0.1667, 0.0685], ["N", 0.5, 0.5, 0.0685], ["N", 0.6667, 0.8333, 0.0685], ["N", 0.5, 0.0, 0.0685], ["N", 0.6667, 0.3333, 0.0685], ["N", 0.8333, 0.6667, 0.0685], ["N", 0.8333, 0.1667, 0.0685], ["Ga", 0.0, 0.5, 0.11], ["Ga", 0.1667, 0.8333, 0.11], ["Ga", 0.0, 0.0, 0.11], ["Ga", 0.1667, 0.3333, 0.11], ["Ga", 0.3333, 0.6667, 0.11], ["Ga", 0.3333, 0.1667, 0.11], ["Ga", 0.5, 0.5, 0.11], ["Ga", 0.6667, 0.8333, 0.11], ["Ga", 0.5, 0.0, 0.11], ["Ga", 0.6667, 0.3333, 0.11], ["Ga", 0.8333, 0.6667, 0.11], ["Ga", 0.8333, 0.1667, 0.11], ["N", 0.1667, 0.6667, 0.1235], ["N", 0.3333, 1.0, 0.1235], ["N", 0.1667, 0.1667, 0.1235], ["N", 0.3333, 0.5, 0.1235], ["N", 0.5, 0.8333, 0.1235], ["N", 0.5, 0.3333, 0.1235], ["N", 0.6667, 0.6667, 0.1235], ["N", 0.8333, 1.0, 0.1235], ["N", 0.6667, 0.1667, 0.1235], ["N", 0.8333, 0.5, 0.1235], ["N", 0.0, 0.8333, 0.1235], ["N", 1.0, 0.3333, 0.1235], ["Ga", 0.1667, 0.6667, 0.1649], ["Ga", 0.3333, 1.0, 0.1649], ["Ga", 0.1667, 0.1667, 0.1649], ["Ga", 0.3333, 0.5, 0.1649], ["Ga", 0.5, 0.8333, 0.1649], ["Ga", 0.5, 0.3333, 0.1649], ["Ga", 0.6667, 0.6667, 0.1649], ["Ga", 0.8333, 1.0, 0.1649], ["Ga", 0.6667, 0.1667, 0.1649], ["Ga", 0.8333, 0.5, 0.1649], ["Ga", 0.0, 0.8333, 0.1649], ["Ga", 1.0, 0.3333, 0.1649], ["N", 0.0, 0.5, 0.1785], ["N", 0.1667, 0.8333, 0.1785], ["N", 0.0, 0.0, 0.1785], ["N", 0.1667, 0.3333, 0.1785], ["N", 0.3333, 0.6667, 0.1785], ["N", 0.3333, 0.1667, 0.1785], ["N", 0.5, 0.5, 0.1785], ["N", 0.6667, 0.8333, 0.1785], ["N", 0.5, 0.0, 0.1785], ["N", 0.6667, 0.3333, 0.1785], ["N", 0.8333, 0.6667, 0.1785], ["N", 0.8333, 0.1667, 0.1785], ["Ga", 0.0, 0.5, 0.2199], ["Ga", 0.1667, 0.8333, 0.2199], ["Ga", 0.0, 0.0, 0.2199], ["Ga", 0.1667, 0.3333, 0.2199], ["Ga", 0.3333, 0.6667, 0.2199], ["Ga", 0.3333, 0.1667, 0.2199], ["Ga", 0.5, 0.5, 0.2199], ["Ga", 0.6667, 0.8333, 0.2199], ["Ga", 0.5, 0.0, 0.2199], ["Ga", 0.6667, 0.3333, 0.2199], ["Ga", 0.8333, 0.6667, 0.2199], ["Ga", 0.8333, 0.1667, 0.2199], ["N", 0.1667, 0.6667, 0.2335], ["N", 0.3333, 1.0, 0.2335], ["N", 0.1667, 0.1667, 0.2335], ["N", 0.3333, 0.5, 0.2335], ["N", 0.5, 0.8333, 0.2335], ["N", 0.5, 0.3333, 0.2335], ["N", 0.6667, 0.6667, 0.2335], ["N", 0.8333, 1.0, 0.2335], ["N", 0.6667, 0.1667, 0.2335], ["N", 0.8333, 0.5, 0.2335], ["N", 0.0, 0.8333, 0.2335], ["N", 1.0, 0.3333, 0.2335], ["H", 0.3333, 1.0, 0.2551], ["H", 0.1667, 0.1667, 0.2551], ["H", 0.3333, 0.5, 0.2551], ["H", 0.5, 0.8333, 0.2551], ["H", 0.6667, 0.6667, 0.2551], ["H", 0.6667, 0.1667, 0.2551], ["H", 0.8333, 0.5, 0.2551], ["H", 0.0, 0.8333, 0.2551], ["H", 1.0, 0.3333, 0.2551], ["O", 0.6955, 0.5288, 0.8203], ["Nb", 0.0165, 0.1917, 0.8666], ["Nb", 0.8362, 0.0038, 0.9328], ["O", 0.9633, 0.5115, 0.9619], ["O", 0.0752, 0.9645, 0.7401], ["O", 0.3803, 0.0091, 0.7984], ["O", 0.2983, 0.5538, 0.7259], ["O", 0.6713, 0.2969, 0.854], ["Nb", 0.5003, 0.1574, 0.7139], ["O", 0.7975, 0.83, 0.9143], ["O", 0.09, 0.8405, 0.7969], ["O", 0.193, 0.8449, 0.9614], ["O", 0.6925, 0.3239, 0.6296], ["O", 0.9238, 0.7573, 0.8382], ["Nb", 0.4363, 0.26, 0.9267], ["Nb", 0.8739, 0.6966, 0.8781], ["O", 0.9319, 0.2961, 0.866], ["Nb", 0.6398, 0.1894, 0.6586], ["O", 0.4498, 0.4279, 0.8591], ["O", 0.3642, 0.0244, 0.7425], ["O", 0.8229, 0.2624, 0.6734], ["Nb", 0.7407, 0.3721, 0.7603], ["O", 0.0476, 0.8575, 0.891], ["O", 0.1633, 0.5679, 0.7721], ["Nb", 0.0367, 0.4185, 0.7933], ["O", 0.6255, 0.1402, 0.747], ["O", 0.4874, 0.5471, 0.9634], ["O", 0.3433, 0.3799, 0.9164], ["O", 0.9888, 0.5376, 0.8158], ["O", 0.0396, 0.8345, 0.6874], ["Al", 0.2685, 0.6743, 0.7443], ["O", 0.6451, 0.2946, 0.7925], ["Nb", 0.0024, 0.3248, 0.6563], ["O", 0.2929, 0.132, 0.899], ["O", 0.1631, 0.8261, 0.6316], ["O", 0.8287, 0.6254, 0.9173], ["O", 0.1587, 0.1393, 0.8393], ["Al", 0.6402, 0.1197, 0.9414], ["O", 0.0795, 0.429, 0.6916], ["O", 0.3168, 0.8655, 0.9096], ["O", 0.5446, 0.2655, 0.6771], ["O", 0.1603, 0.3646, 0.8074], ["Nb", 0.2345, 0.0295, 0.8133], ["Nb", 0.3167, 0.5066, 0.9416], ["O", 0.413, 0.2408, 0.8229], ["Nb", 0.0145, 0.8281, 0.6491], ["O", 0.5994, 0.4426, 0.9283], ["Nb", 0.6757, 0.6633, 0.9361], ["Nb", 0.9303, 0.6656, 0.806], ["O", 0.2067, 0.1337, 0.7854], ["O", 0.6949, 0.029, 0.9172], ["O", 0.7616, 0.6027, 0.9665], ["O", 0.206, 0.3686, 0.8625], ["Nb", 0.498, 0.9945, 0.7711], ["O", 0.5452, 0.0312, 0.6333], ["Nb", 0.8105, 0.0307, 0.8072], ["Al", 0.8197, 0.3647, 0.8737], ["O", 0.5322, 0.1664, 0.9199], ["Nb", 0.1833, 0.9187, 0.7187], ["O", 0.493, 0.9825, 0.9611], ["Nb", 0.5986, 0.6332, 0.8308], ["Al", 0.0773, 0.0991, 0.7601], ["O", 0.9029, 0.5514, 0.8708], ["Nb", 0.3857, 0.5342, 0.8825], ["O", 0.8552, 0.6773, 0.6333], ["O", 0.6797, 0.2986, 0.9634], ["O", 0.1753, 0.3755, 0.963], ["O", 0.7907, 0.1274, 0.9616], ["O", 0.2593, 0.9538, 0.8496], ["O", 0.9047, 0.3592, 0.7608], ["O", 0.8311, 0.5668, 0.7714], ["O", 0.3076, 0.0712, 0.6958], ["O", 0.6175, 0.3471, 0.73], ["O", 0.9797, 0.1205, 0.9026], ["Nb", 0.2015, 0.3787, 0.71], ["O", 0.6959, 0.6625, 0.868], ["O", 0.1217, 0.2477, 0.7389], ["O", 0.2529, 0.5481, 0.9068], ["O", 0.0068, 0.9774, 0.633], ["O", 0.1213, 0.2442, 0.6733], ["O", 0.0182, 0.4717, 0.6331], ["O", 0.3642, 0.388, 0.6912], ["O", 0.7004, 0.7998, 0.8134], ["Nb", 0.3046, 0.3362, 0.8294], ["O", 0.567, 0.0627, 0.6936], ["O", 0.9167, 0.0257, 0.778], ["O", 0.5179, 0.6377, 0.9129], ["O", 0.8801, 0.0382, 0.8449], ["O", 0.4238, 0.8178, 0.7571], ["O", 0.6941, 0.8195, 0.9607], ["O", 0.1883, 0.7558, 0.7265], ["O", 0.8964, 0.1729, 0.6297], ["O", 0.1911, 0.3696, 0.6302], ["O", 0.8126, 0.3594, 0.9114], ["Al", 0.6029, 0.3384, 0.8261], ["O", 0.4619, 0.4723, 0.6334], ["O", 0.3584, 0.2025, 0.9616], ["Nb", 0.8048, 0.4634, 0.9408], ["Nb", 0.3135, 0.3227, 0.6535], ["O", 0.6286, 0.9933, 0.7967], ["O", 0.9724, 0.0291, 0.9607], ["O", 0.4409, 0.5013, 0.8083], ["O", 0.8859, 0.2227, 0.8069], ["Al", 0.3322, 0.8415, 0.9462], ["Nb", 0.2399, 0.9522, 0.8887], ["O", 0.4587, 0.666, 0.8543], ["O", 0.3158, 0.1774, 0.6335], ["O", 0.3317, 0.6843, 0.9595]]}, "definitions": "The barrier for holes is the channel's valence edge less the insulator's, and that for electrons is the insulator's conduction edge less the channel's. By our own rule, the glass's valence edge passes over one filled level for every 20 anions, which in oxides usually puts it 0.2 to 0.7 eV under the highest, and with nitrogen can put it further. Its conduction edge passes over up to as many empty levels that are spread over fewer than ten atoms.", "run_times": ["r²SCAN and HSE06 on the channel's crystal (4 atoms): 11 s on 16 vCPUs (Intel Xeon).", "melt, quench and vibrations of the glass with PET-MAD, 6 runs (99 atoms): 1,536 to 2,650 s each on 4 vCPUs (AMD EPYC).", "r²SCAN relaxation of the glass in the DFT code, 6 runs (99 atoms): 315 to 1,066 s each on 16 vCPUs (AMD EPYC, Intel Xeon).", "levels of the glass in the DFT code, once with HSE06 and twice with dielectric-dependent PBE0, 6 runs (99 atoms): 378 to 609 s each on 16 vCPUs (AMD EPYC, Intel Xeon).", "melt and quench of the insulator on the channel with PET-MAD, 10 runs (276 atoms): 910 to 1,704 s each on 16 vCPUs (AMD EPYC, Intel Xeon).", "r²SCAN relaxation of the stack in the DFT code, 10 runs (366 atoms): 404 to 1,589 s each on 16 vCPUs (AMD EPYC, Intel Xeon)."]}